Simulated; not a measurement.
{"formula": "C12H28O4P2S4", "space_group": "P-1", "property": "electric field gradients and quadrupole couplings", "method": {"name": "r²SCAN+rVV10", "program": "dft", "known_error": "In our tests on 74 crystals, 83 quadrupole couplings of various elements lay typically 10% from the measured ones, and within 25% four times in five, though small ones can be far off."}, "notes": ["The gradients are for atoms at rest. Vzz is the tensor's principal value of largest size. A coupling is the size of eQVzz/h, for the isotope's tabulated quadrupole moment Q (Stone, IAEA, INDC(NDS)-0833, 2021). A site's number counts its element's sites in the structure's order.", "Our tests had no ²H. Where water or a CH₃, NH₃ or NH₄ group turns, a measured coupling is an average, and can be far smaller.", "The remaining notes are on the crystal's structure and ground state.", "In a crystal of molecules, the gap in r²SCAN+rVV10 was typically 35 to 45% narrower than by G₀W₀ in our tests."], "caution": "Some of these results are doubtful; see the notes after them.", "values": {"sites": {"C1": {"Vzz_1e21_V_per_m2": 0.63, "asymmetry": 0.16}, "C2": {"Vzz_1e21_V_per_m2": 0.75, "asymmetry": 0.32}, "C3": {"Vzz_1e21_V_per_m2": 0.67, "asymmetry": 0.27}, "C4": {"Vzz_1e21_V_per_m2": 0.77, "asymmetry": 0.45}, "C5": {"Vzz_1e21_V_per_m2": 5.54, "asymmetry": 0.07}, "C6": {"Vzz_1e21_V_per_m2": 5.55, "asymmetry": 0.05}, "H1": {"Vzz_1e21_V_per_m2": 2.77, "asymmetry": 0.03, "isotope": "2H", "quadrupole_coupling_size_MHz": 0.192, "highest_NQR_line_MHz": 0.145}, "H2": {"Vzz_1e21_V_per_m2": 2.75, "asymmetry": 0.03, "isotope": "2H", "quadrupole_coupling_size_MHz": 0.19, "highest_NQR_line_MHz": 0.144}, "H3": {"Vzz_1e21_V_per_m2": 2.8, "asymmetry": 0.03, "isotope": "2H", "quadrupole_coupling_size_MHz": 0.194, "highest_NQR_line_MHz": 0.147}, "H4": {"Vzz_1e21_V_per_m2": 2.75, "asymmetry": 0.03, "isotope": "2H", "quadrupole_coupling_size_MHz": 0.19, "highest_NQR_line_MHz": 0.144}, "H5": {"Vzz_1e21_V_per_m2": 2.81, "asymmetry": 0.03, "isotope": "2H", "quadrupole_coupling_size_MHz": 0.194, "highest_NQR_line_MHz": 0.147}, "H6": {"Vzz_1e21_V_per_m2": 2.8, "asymmetry": 0.03, "isotope": "2H", "quadrupole_coupling_size_MHz": 0.193, "highest_NQR_line_MHz": 0.146}, "H7": {"Vzz_1e21_V_per_m2": 2.81, "asymmetry": 0.03, "isotope": "2H", "quadrupole_coupling_size_MHz": 0.194, "highest_NQR_line_MHz": 0.147}, "H8": {"Vzz_1e21_V_per_m2": 2.82, "asymmetry": 0.03, "isotope": "2H", "quadrupole_coupling_size_MHz": 0.195, "highest_NQR_line_MHz": 0.147}, "H9": {"Vzz_1e21_V_per_m2": 2.82, "asymmetry": 0.02, "isotope": "2H", "quadrupole_coupling_size_MHz": 0.195, "highest_NQR_line_MHz": 0.147}, "H10": {"Vzz_1e21_V_per_m2": 2.84, "asymmetry": 0.02, "isotope": "2H", "quadrupole_coupling_size_MHz": 0.196, "highest_NQR_line_MHz": 0.148}, "H11": {"Vzz_1e21_V_per_m2": 2.79, "asymmetry": 0.03, "isotope": "2H", "quadrupole_coupling_size_MHz": 0.193, "highest_NQR_line_MHz": 0.146}, "H12": {"Vzz_1e21_V_per_m2": 2.81, "asymmetry": 0.03, "isotope": "2H", "quadrupole_coupling_size_MHz": 0.194, "highest_NQR_line_MHz": 0.147}, "H13": {"Vzz_1e21_V_per_m2": 2.6, "asymmetry": 0.08, "isotope": "2H", "quadrupole_coupling_size_MHz": 0.18, "highest_NQR_line_MHz": 0.139}, "H14": {"Vzz_1e21_V_per_m2": 2.61, "asymmetry": 0.09, "isotope": "2H", "quadrupole_coupling_size_MHz": 0.18, "highest_NQR_line_MHz": 0.139}, "P": {"Vzz_1e21_V_per_m2": -4.22, "asymmetry": 0.49}, "O1": {"Vzz_1e21_V_per_m2": 14.5, "asymmetry": 0.69, "Vzz_axis": "at 24° to its shortest bond (to C)", "isotope": "17O", "quadrupole_coupling_size_MHz": 8.97, "highest_NQR_line_MHz": 2.5}, "O2": {"Vzz_1e21_V_per_m2": 14.4, "asymmetry": 0.71, "Vzz_axis": "at 24° to its shortest bond (to C)", "isotope": "17O", "quadrupole_coupling_size_MHz": 8.89, "highest_NQR_line_MHz": 2.47}, "S1": {"Vzz_1e21_V_per_m2": 16.6, "asymmetry": 0.07, "isotope": "33S", "quadrupole_coupling_size_MHz": 27.9, "highest_NQR_line_MHz": 14.0}, "S2": {"Vzz_1e21_V_per_m2": -25.2, "asymmetry": 0.89, "isotope": "33S", "quadrupole_coupling_size_MHz": 42.2, "highest_NQR_line_MHz": 23.7}}}, "structure": {"cell": {"a": 7.889, "b": 8.214, "c": 8.447, "alpha": 97.42, "beta": 111.36, "gamma": 94.64}, "sites": [["C", "2i", 0.1355, 0.0225, 0.3889], ["C", "2i", 0.1274, 0.4265, 0.8204], ["C", "2i", 0.2217, 0.6273, 0.6536], ["C", "2i", 0.2613, 0.2295, 0.2488], ["C", "2i", 0.2477, 0.5823, 0.828], ["C", "2i", 0.2634, 0.0595, 0.2982], ["H", "2i", -0.0052, 0.035, 0.3078], ["H", "2i", -0.0175, 0.4372, 0.7534], ["H", "2i", 0.0791, 0.6452, 0.5864], ["H", "2i", 0.1225, 0.2441, 0.1656], ["H", "2i", 0.1397, 0.8974, 0.4192], ["H", "2i", 0.1485, 0.4025, 0.9498], ["H", "2i", 0.1777, 0.1105, 0.5094], ["H", "2i", 0.1624, 0.3212, 0.7511], ["H", "2i", 0.2548, 0.5275, 0.5759], ["H", "2i", 0.3062, 0.3232, 0.3651], ["H", "2i", 0.3108, 0.7408, 0.666], ["H", "2i", 0.3539, 0.2503, 0.1818], ["H", "2i", 0.3925, 0.5733, 0.8995], ["H", "2i", 0.4036, 0.042, 0.3766], ["P", "2i", 0.3261, 0.806, 0.1107], ["O", "2i", 0.1964, 0.721, 0.9226], ["O", "2i", 0.201, 0.9379, 0.1366], ["S", "2i", 0.4194, 0.6697, 0.2844], ["S", "2i", 0.4391, 0.0706, 0.9022]], "relaxed_in": "r²SCAN+rVV10", "starting_structure": "a measured one from the Crystallography Open Database"}, "ground_state": {"method": "r²SCAN+rVV10", "program": "dft", "energy_above_hull_meV_per_atom": 67, "magnetic_order": "none"}, "notes_on_the_results": {"notes": ["By Löwdin's projections, O1's p orbital along the axis of Vzz holds 1.36 electrons, and the two across it 1.76 each on average; O2's p orbital along the axis of Vzz holds 1.35 electrons, and the two across it 1.76 each on average. These counts move charge from anions to cations, so they compare only between sites with like neighbours, and to about 0.03 electron. In our tests such counts followed large changes of a gradient, but not always those of about 10%.", "Where the asymmetry is near 1, Vzz's sign and axis say little.", "The remaining notes are on the crystal's structure and ground state.", "Its volume ends 5% smaller than in the measured structure from which it began. The calculation leaves out thermal and zero-point expansion."]}, "run_times": {"this_property": ["r²SCAN+rVV10 single point with electric field gradients (50 atoms, 96 k-points): 29 s on 16 vCPUs (Intel Xeon).", "r²SCAN+rVV10 single point (50 atoms, 96 k-points): 50 s on 16 vCPUs (Intel Xeon).", "Together these used 21 vCPU-minutes."]}}